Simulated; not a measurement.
{"subject": "A step of wet etching: the Si–Si bond of SiH(SiH₃)₂–SiH₃, attacked in water by HO₂⁻, as an oxidant, with 4 further water molecules", "context": "The cluster is a free molecule that stands for one site of silicon, with no lattice to hold it. The etchant is met in the SC-1 clean. Clusters and etchants are crossed systematically, so this needn't be a workable etch, and one step's rate isn't a film's etch rate.", "cluster_smiles": "[SiH3][SiH:1]([SiH3])[SiH3:2]", "etchant_smiles": "[O-:3][OH:4]", "numbered_atoms": "1 is the centre, 2 leaves it, and 3 or an atom like it attacks, and parts from 4. Protons on N, O, S and halogens are free to move, so the names are of the starting forms.", "total_charge": -1, "method": {"search": "A learned potential (OrbMol-v2), with a correction for the solvent that we fitted to DFT, searched at random for the complexes, intermediates and saddles, with protons passing directly or by way of the other molecules. It kept only paths on which the named etchant breaks the named bond, though a water may bind the centre too, and which leave the cluster's other bonds whole. So an attack by another of the molecules, on another bond or on a capping group may be faster. Most of that search ran on a quicker network that we taught to copy the potential, which then refined the lowest. All structures are closed shells, so no path by way of radicals, or of the solid's own electrons and holes, was searched.", "structures_and_vibrations": "B3LYP-D4 in PySCF, in a C-PCM continuum of water with SMD's radii (but at least 2 Å for metals), then converged the lowest candidates, followed each saddle downhill to both its ends by relaxations in short steps, and gave the vibrations, by differences of its forces. Its basis is def2-SVP on H to F, and def2-TZVP on heavier atoms without the main groups' f functions, with diffuse functions on N, chalcogens and halogens. Every structure, vibration and energy here is from DFT or beyond. ", "energies": "Final energies are single points by PySCF, in the def2-TZVPD basis with density fitting, in SMD's continuum of water at 25 °C, with SMD18's radii for Br and I and at least 2 Å for each metal. Elements past Kr have def2's scalar-relativistic core potentials, and there is no other relativity, no spin–orbit coupling and no counterpoise correction. The second continuum is C-PCM, with 1.2 times the van der Waals radii (1.32 Å for H, and at least 2.4 Å for metals) and no surface tensions. The values in a vacuum are on the same structures. There most ions with two or more negative charges don't bind their last electrons, which only the basis holds in. CCSD(T) is a composite estimate of its basis limit in a vacuum, with ωB97M-V's solvation energy added: Hartree–Fock in quadruple zeta, MP2's correlation extrapolated from triple and quadruple zeta (both by PySCF), and Psi4's DLPNO-CCSD(T) less its local MP2 in triple zeta, with its normal cut-offs, but for a tight one on pairs and looser ones on triples. The bases are jun-cc-pV(n+d)Z for H, B to F and Al to Cl, cc-pwCVnZ for the d block, and aug-cc-pwCVnZ less its highest diffuse shell for the heavier p block, with core potentials from Cu on. The d block's outer cores and the heavier p block's d shells are correlated, and other cores are frozen. On 14 small reactions of ours, the local approximation was 0.014 eV (0.6% of their mean size) from canonical CCSD(T) on average, and at most 0.04 eV (3%), and bound every complex a little too weakly.", "charges_and_bond_orders": "Charges, Wiberg's bond orders (both in intrinsic atomic orbitals) and frontier levels are ωB97M-V's in SMD. Atoms are numbered by their lines in that point's own structure, and angles are in degrees.", "free_energies": "A free energy adds to each method's energy the zero-point and thermal terms of a rigid rotor and harmonic oscillator, with Grimme's free-rotor entropy for soft modes, at 1 mol/L. Each state is the lowest arrangement that was found for it, with no symmetry number or entropy of conformers, so values are for one bond. Changes of conformer and of hydrogen bonds, the moves of protons away from an intermediate's centre or within the reactants' and products' complexes, and a metal's uptake of water are all taken to be fast.", "barriers_and_rates": "The barrier is the largest rise in free energy along the path, from the separate reactants, their complex, or any intermediate that is reached before that rise's top. B3LYP-D4, with estimated thermal terms, judges which minima off the path are so reached. But where such a minimum seemed deep enough to raise the barrier, and its way in lay within about 30 kJ/mol of that top, ωB97M-V at 25 °C settles it for all methods. Every method's barrier is along the path that is lowest by ωB97M-V, which needn't be its own lowest. Rates are Eyring's, with no tunnelling or recrossing. The continuum is that of pure water at 25 °C at every temperature, which is a rough stand-in for a hot or concentrated bath, and its own entropy is counted in the energy. Bringing molecules together costs a gas's entropy here, so a barrier from the separate reactants probably grows too fast with temperature, by roughly 15 kJ/mol in 100 K, and these rates give no reliable activation energy."}, "known_errors": "These calculations missed their check against measurements, in every method. On 31 measured rates of molecules in water, ωB97M-V's barriers are 13 kJ/mol (17%) off on average, which is over a hundredfold in rate. It orders 49 of 53 clearly different pairs of molecules' rates rightly, but its differences are about as far off as the measured ones are large. Against 19 etch rates of Si, Ge and their compounds, each taken as one site's barrier, it's 27 kJ/mol (30%) off, and orders only 16 of 21 clear pairs rightly, so it doesn't predict selectivities. Its 22 activation energies are 30 kJ/mol (51%) too low on average. No molecule tested an oxidation, fluoride's attack on Si, or any bond of Si or Ge but Si–O, and nothing tested HfO₂, ZrO₂, a low-k film or any III–V compound but AlN. For Si–Si and Si–H bonds, ωB97M-V's barriers are 4 kJ/mol (5%) off on average against five etch rates of silicon, in baths with no oxidant. In our oxidations by peroxides, ωB97M-V is on average 14 kJ/mol (about 12% of the barrier) above CCSD(T) at 100 highest saddles whose O–O is over 1.7 Å, by up to 49, but on average level with it at 292 shorter ones. So a barrier with a long O–O is probably too high, and its choice between two mechanisms with unlike O–O lengths is unreliable. The products' complex is the lowest oxidised form that was found, which may lie further steps beyond the last saddle. In our own tests, three new searches in place of the one, with an earlier and less thorough way of following them up, moved 102 barriers by 4 kJ/mol (6%) on average, 13 of them by over 10, and by at most 26. Converging and vibrating the structures again in a triple-zeta basis on every atom moved 21 smaller cases' barriers by 1.2 kJ/mol (1.4%) on average, and by at most 4. The forces leave out the grid's response. Adding it, on a finer grid, moved 34 structures' free energies by 0.3 kJ/mol on average (0.4% of a typical barrier), and by at most 3.", "separate_reactants": {"about": "The zero of every level is the cluster alone at 1 mol/L, and the etchant together with its waters at 1 mol/L, each in the continuum. The etchant's waters are arranged as in a further search, for forms with fewer hydrogen bonds, whose softer vibrations lower the free energy. ", "cluster": {"centre": "Si2", "centre's_charge": -0.0, "centre's_neighbours": [{"atoms": "Si2–Si4", "group": "SiH₃, which leaves", "length_ang": 2.346, "bond_order": 1.0, "charge": 0.41}, {"atoms": "Si2–Si1", "group": "SiH₃", "length_ang": 2.346, "bond_order": 1.0, "charge": 0.41, "angle_from_the_leaving_atom": 110}, {"atoms": "Si2–Si3", "group": "SiH₃", "length_ang": 2.346, "bond_order": 1.0, "charge": 0.41, "angle_from_the_leaving_atom": 110}, {"atoms": "Si2–H8", "group": "H", "length_ang": 1.491, "bond_order": 0.96, "charge": -0.09, "angle_from_the_leaving_atom": 109}], "highest_filled_eV": -9.767, "lowest_empty_eV": 1.078}, "etchant_with_its_waters": {"molecules": "HO₂⁻ + 4 H₂O", "highest_filled_eV": -9.033, "imaginary_modes_counted_as_real_per_cm": ["29i"]}}, "mechanism": "oxidation in several steps", "lowest_path_found": [{"point": "the reactants' complex", "molecules": "Si₄H₁₀ + HO₂⁻ + 4 H₂O", "free_energy_at_25_C_kJ_per_mol": {"ωB97M-V": 45.8, "PBE0-D3(BJ)": 49.4, "r²SCAN-D4": 44.6, "LC-ωPBE-D3(BJ)": 53.3, "ωB97M-V in C-PCM": 40.8}, "energy_without_thermal_terms_by_ωB97M-V_kJ_per_mol": -31.9, "centre": "Si2", "centre's_charge": 0.02, "centre's_neighbours": [{"atoms": "Si2–Si4", "group": "SiH₃, which leaves", "length_ang": 2.338, "bond_order": 1.0, "charge": 0.43}, {"atoms": "Si2–Si1", "group": "SiH₃", "length_ang": 2.342, "bond_order": 1.0, "charge": 0.41, "angle_from_the_leaving_atom": 111}, {"atoms": "Si2–Si3", "group": "SiH₃", "length_ang": 2.339, "bond_order": 1.0, "charge": 0.42, "angle_from_the_leaving_atom": 112}, {"atoms": "Si2–H14", "group": "H", "length_ang": 1.499, "bond_order": 0.93, "charge": -0.12, "angle_from_the_leaving_atom": 108}]}, {"point": "saddle 1", "what": "Between the two ends of its descents, Si4–O5 forms.", "unstable_mode_per_cm": "38i", "that_mode_mostly_changes": ["Si4–O5"], "free_energy_at_25_C_kJ_per_mol": {"ωB97M-V": 52.1, "PBE0-D3(BJ)": 55.0, "r²SCAN-D4": 49.4, "LC-ωPBE-D3(BJ)": 60.3, "ωB97M-V in C-PCM": 42.2}, "energy_without_thermal_terms_by_ωB97M-V_kJ_per_mol": -26.2, "centre": "Si2", "centre's_charge": 0.02, "centre's_neighbours": [{"atoms": "Si2–Si4", "group": "SiH₃, which leaves", "length_ang": 2.335, "bond_order": 0.99, "charge": 0.45}, {"atoms": "Si2–Si1", "group": "SiH₃", "length_ang": 2.348, "bond_order": 1.0, "charge": 0.4, "angle_from_the_leaving_atom": 108}, {"atoms": "Si2–Si3", "group": "SiH₃", "length_ang": 2.342, "bond_order": 1.0, "charge": 0.42, "angle_from_the_leaving_atom": 119}, {"atoms": "Si2–H14", "group": "H", "length_ang": 1.499, "bond_order": 0.94, "charge": -0.12, "angle_from_the_leaving_atom": 110}], "other_changing_bonds": [{"atoms": "Si4–O5", "length_ang": 2.546, "bond_order": 0.1}], "other_imaginary_modes_counted_as_real_per_cm": ["13i"]}, {"point": "intermediate 1", "what": "an intermediate with the bond whole", "molecules": "Si₄H₁₁O₂⁻ + 4 H₂O", "free_energy_at_25_C_kJ_per_mol": {"ωB97M-V": 38.8, "PBE0-D3(BJ)": 40.4, "r²SCAN-D4": 35.1, "LC-ωPBE-D3(BJ)": 49.0, "ωB97M-V in C-PCM": 28.0}, "energy_without_thermal_terms_by_ωB97M-V_kJ_per_mol": -43.8, "centre": "Si2", "centre's_charge": -0.02, "centre's_neighbours": [{"atoms": "Si2–Si4", "group": "SiH₃(O), which leaves", "length_ang": 2.359, "bond_order": 0.94, "charge": 0.55}, {"atoms": "Si2–Si1", "group": "SiH₃", "length_ang": 2.347, "bond_order": 1.0, "charge": 0.39, "angle_from_the_leaving_atom": 107}, {"atoms": "Si2–Si3", "group": "SiH₃", "length_ang": 2.344, "bond_order": 0.99, "charge": 0.39, "angle_from_the_leaving_atom": 121}, {"atoms": "Si2–H14", "group": "H", "length_ang": 1.497, "bond_order": 0.95, "charge": -0.11, "angle_from_the_leaving_atom": 110}]}, {"point": "saddle 2", "what": "Between the two ends of its descents, Si2–O5 forms, Si2–Si4 breaks, O5–O6 breaks and H29 moves from O10 to O6.", "unstable_mode_per_cm": "512i", "that_mode_mostly_changes": ["O5–O6", "Si2–O5"], "free_energy_at_25_C_kJ_per_mol": {"ωB97M-V": 70.4, "PBE0-D3(BJ)": 60.9, "r²SCAN-D4": 30.2, "LC-ωPBE-D3(BJ)": 101.6, "ωB97M-V in C-PCM": 59.7}, "energy_without_thermal_terms_by_ωB97M-V_kJ_per_mol": -4.3, "centre": "Si2", "centre's_charge": -0.02, "centre's_neighbours": [{"atoms": "Si2–Si4", "group": "SiH₃(O), which leaves", "length_ang": 2.494, "bond_order": 0.65, "charge": 0.69}, {"atoms": "Si2–Si1", "group": "SiH₃", "length_ang": 2.348, "bond_order": 0.99, "charge": 0.38, "angle_from_the_leaving_atom": 100}, {"atoms": "Si2–Si3", "group": "SiH₃", "length_ang": 2.342, "bond_order": 0.99, "charge": 0.39, "angle_from_the_leaving_atom": 127}, {"atoms": "Si2–O5", "group": "O(O)(Si)", "length_ang": 2.528, "bond_order": 0.18, "charge": -0.6, "hydrogen_bonds_accepted": 1, "angle_from_the_leaving_atom": 41}, {"atoms": "Si2–H14", "group": "H", "length_ang": 1.498, "bond_order": 0.94, "charge": -0.12, "angle_from_the_leaving_atom": 108}], "other_changing_bonds": [{"atoms": "O5–O6", "length_ang": 1.657, "bond_order": 0.77}]}, {"point": "the products' complex", "molecules": "Si₃H₈O + SiH₃O⁻ + 4 H₂O", "free_energy_at_25_C_kJ_per_mol": {"ωB97M-V": -460.6, "PBE0-D3(BJ)": -442.9, "r²SCAN-D4": -455.7, "LC-ωPBE-D3(BJ)": -447.9, "ωB97M-V in C-PCM": -471.4}, "energy_without_thermal_terms_by_ωB97M-V_kJ_per_mol": -538.2, "centre": "Si2", "centre's_charge": 0.7, "centre's_neighbours": [{"atoms": "Si2–Si4", "group": "SiH₃(O), which leaves", "length_ang": 4.362, "bond_order": 0, "charge": 1.0}, {"atoms": "Si2–Si1", "group": "SiH₃", "length_ang": 2.355, "bond_order": 0.96, "charge": 0.33}, {"atoms": "Si2–Si3", "group": "SiH₃", "length_ang": 2.355, "bond_order": 0.95, "charge": 0.34}, {"atoms": "Si2–O6", "group": "OH", "length_ang": 1.655, "bond_order": 0.77, "charge": -0.92, "hydrogen_bonds_accepted": 1}, {"atoms": "Si2–H14", "group": "H", "length_ang": 1.491, "bond_order": 0.92, "charge": -0.15}]}], "barrier": {"at_25_C_kJ_per_mol": {"ωB97M-V": 70.4, "PBE0-D3(BJ)": 60.9, "r²SCAN-D4": 49.4, "LC-ωPBE-D3(BJ)": 101.6, "ωB97M-V in C-PCM": 59.7}, "range_over_the_methods_kJ_per_mol": 52.2, "that_range_as_percent_of_ωB97M-V's_barrier": 74, "by_ωB97M-V_it_runs": "from the separate reactants to saddle 2", "its_parts_by_ωB97M-V_kJ_per_mol": {"energy_in_a_vacuum": -75.6, "the_continuum": 71.3, "zero_point_energy": 12.2, "thermal_enthalpy": -5.6, "minus_T_times_entropy": 68.1}, "the_same_rise_by_the_structures'_B3LYP-D4_kJ_per_mol": 74.3}, "rates": [{"celsius": 25, "barrier_by_ωB97M-V_kJ_per_mol": 70.4, "log10_of_the_rate_per_second_with_1_mol_per_L_of_etchant": {"ωB97M-V": 0.5, "PBE0-D3(BJ)": 2.1, "r²SCAN-D4": 4.1, "LC-ωPBE-D3(BJ)": -5.0, "ωB97M-V in C-PCM": 2.3}, "log10_of_the_dilute_rate_constant_from_the_separate_reactants_by_ωB97M-V_L_per_mol_s": 0.5}, {"celsius": 80, "barrier_by_ωB97M-V_kJ_per_mol": 82.2, "log10_of_the_rate_per_second_with_1_mol_per_L_of_etchant": {"ωB97M-V": 0.7, "PBE0-D3(BJ)": 2.1, "r²SCAN-D4": 3.7, "LC-ωPBE-D3(BJ)": -3.9, "ωB97M-V in C-PCM": 2.3}}], "another_path": {"mechanism": "oxidation in several steps", "points": ["the reactants' complex", {"point": "saddle 3", "what": "Between the two ends of its descents, Si2–O5 forms.", "unstable_mode_per_cm": "81i", "that_mode_mostly_changes": ["Si2–O5"], "free_energy_at_25_C_kJ_per_mol": {"ωB97M-V": 53.6, "PBE0-D3(BJ)": 58.4, "r²SCAN-D4": 52.5, "LC-ωPBE-D3(BJ)": 64.6, "ωB97M-V in C-PCM": 43.1}, "energy_without_thermal_terms_by_ωB97M-V_kJ_per_mol": -26.0, "centre": "Si2", "centre's_charge": 0.12, "centre's_neighbours": [{"atoms": "Si2–Si4", "group": "SiH₃, which leaves", "length_ang": 2.345, "bond_order": 0.98, "charge": 0.41}, {"atoms": "Si2–Si1", "group": "SiH₃", "length_ang": 2.343, "bond_order": 0.98, "charge": 0.41, "angle_from_the_leaving_atom": 120}, {"atoms": "Si2–Si3", "group": "SiH₃", "length_ang": 2.344, "bond_order": 0.98, "charge": 0.39, "angle_from_the_leaving_atom": 120}, {"atoms": "Si2–O5", "group": "O(O)", "length_ang": 2.246, "bond_order": 0.17, "charge": -0.54, "hydrogen_bonds_accepted": 2, "angle_from_the_leaving_atom": 85}, {"atoms": "Si2–H14", "group": "H", "length_ang": 1.542, "bond_order": 0.82, "charge": -0.23, "angle_from_the_leaving_atom": 96}]}, {"point": "intermediate 2", "what": "an adduct", "molecules": "Si₄H₁₁O₂⁻ + 4 H₂O", "free_energy_at_25_C_kJ_per_mol": {"ωB97M-V": 43.4, "PBE0-D3(BJ)": 47.4, "r²SCAN-D4": 41.2, "LC-ωPBE-D3(BJ)": 55.9, "ωB97M-V in C-PCM": 31.8}, "energy_without_thermal_terms_by_ωB97M-V_kJ_per_mol": -33.9, "centre": "Si2", "centre's_charge": 0.22, "centre's_neighbours": [{"atoms": "Si2–Si4", "group": "SiH₃, which leaves", "length_ang": 2.35, "bond_order": 0.95, "charge": 0.36}, {"atoms": "Si2–Si1", "group": "SiH₃", "length_ang": 2.343, "bond_order": 0.96, "charge": 0.37, "angle_from_the_leaving_atom": 121}, {"atoms": "Si2–Si3", "group": "SiH₃", "length_ang": 2.343, "bond_order": 0.97, "charge": 0.37, "angle_from_the_leaving_atom": 119}, {"atoms": "Si2–O6", "group": "O(O)", "length_ang": 1.956, "bond_order": 0.31, "charge": -0.54, "hydrogen_bonds_accepted": 2, "angle_from_the_leaving_atom": 87}, {"atoms": "Si2–H14", "group": "H", "length_ang": 1.586, "bond_order": 0.72, "charge": -0.28, "angle_from_the_leaving_atom": 88}]}, {"point": "saddle 4", "what": "Between the two ends of its descents, Si4–O5 forms, Si2–Si4 breaks, O5–O6 breaks and H29 moves from O10 to O6.", "unstable_mode_per_cm": "397i", "that_mode_mostly_changes": ["O5–O6", "Si4–O5"], "free_energy_at_25_C_kJ_per_mol": {"ωB97M-V": 76.2, "PBE0-D3(BJ)": 67.0, "r²SCAN-D4": 42.8, "LC-ωPBE-D3(BJ)": 102.8, "ωB97M-V in C-PCM": 63.8}, "energy_without_thermal_terms_by_ωB97M-V_kJ_per_mol": 2.9, "centre": "Si2", "centre's_charge": 0.42, "centre's_neighbours": [{"atoms": "Si2–Si4", "group": "SiH₃, which leaves", "length_ang": 2.505, "bond_order": 0.62, "charge": 0.24}, {"atoms": "Si2–Si1", "group": "SiH₃", "length_ang": 2.355, "bond_order": 0.94, "charge": 0.31, "angle_from_the_leaving_atom": 97}, {"atoms": "Si2–Si3", "group": "SiH₃", "length_ang": 2.373, "bond_order": 0.91, "charge": 0.31, "angle_from_the_leaving_atom": 92}, {"atoms": "Si2–O5", "group": "O(O)", "length_ang": 1.77, "bond_order": 0.54, "charge": -0.57, "hydrogen_bonds_accepted": 1, "angle_from_the_leaving_atom": 70}, {"atoms": "Si2–H14", "group": "H", "length_ang": 1.522, "bond_order": 0.78, "charge": -0.22, "angle_from_the_leaving_atom": 160}], "other_changing_bonds": [{"atoms": "Si4–O5", "length_ang": 2.516, "bond_order": 0.17}, {"atoms": "O5–O6", "length_ang": 1.599, "bond_order": 0.83}]}, "the products' complex"], "barrier_at_25_C_kJ_per_mol": {"ωB97M-V": 76.2, "PBE0-D3(BJ)": 67.0, "r²SCAN-D4": 52.5, "LC-ωPBE-D3(BJ)": 102.8, "ωB97M-V in C-PCM": 63.8}}, "net_reaction": {"about": "That bond's reaction with the neutral reagent, between separate molecules in the continuum with no explicit water, each at 1 mol/L but for water, which is pure. The path's own products may differ from these, as by taking up water. Against eight measured equilibria, ωB97M-V's net reactions are 28 kJ/mol (109%) too favourable for the four in which HF replaces a borate's OH, and 6 (47%) off on average for the rest.", "smiles": "OO + [SiH3][SiH]([SiH3])[SiH3] >> O + [SiH3]O[SiH]([SiH3])[SiH3]", "free_energy_at_25_C_kJ_per_mol": {"ωB97M-V": -477.9, "PBE0-D3(BJ)": -451.6, "r²SCAN-D4": -464.6, "LC-ωPBE-D3(BJ)": -467.2, "CCSD(T)": -485.8, "ωB97M-V in C-PCM": -480.0}, "energy_without_thermal_terms_by_ωB97M-V_kJ_per_mol": -492.1}, "starts_in_the_search": 8141, "series": ["Si–SiH₃, with H or SiH₃ on the centre, in which what changes is the number of SiH₃ groups on the centre", "SiH–SiH₃, with SiH₃ or GeH₃ on the centre, in which what changes is the number of GeH₃ groups on the centre", "MH with three M′H₃ groups, one of which leaves, in which what changes is the elements M and M′", "SiH–SiH₃, with SiH₃ or OSiH₃ on the centre, in which what changes is the number of OSiH₃ groups on the centre", "SiH(SiH₃)₂–SiH₃ with each etchant"], "structures_ang": {"the separate cluster": ["Si -0.854 -2.035 -0.219", "Si -0.554 0.232 0.304", "Si -0.176 1.452 -1.663", "Si 1.281 0.477 1.745", "H 0.366 -2.557 -0.890", "H -1.093 -2.835 1.012", "H -2.010 -2.222 -1.136", "H -1.780 0.748 0.977", "H 1.048 0.942 -2.337", "H 0.017 2.896 -1.365", "H -1.322 1.314 -2.602", "H 1.491 1.907 2.096", "H 1.077 -0.292 3.001", "H 2.510 -0.028 1.078"], "the reactants' complex": ["Si 1.831 -1.185 1.792", "Si 1.095 1.013 2.129", "Si -1.198 1.079 2.584", "Si 1.679 2.381 0.324", "O -0.431 0.322 -0.315", "O -1.407 1.152 -1.017", "O -0.793 -2.555 -2.586", "O -1.795 -1.888 -0.084", "O -2.192 -0.167 -3.354", "O 1.101 -0.574 -2.216", "H 1.186 -1.831 0.623", "H 3.304 -1.211 1.575", "H 1.540 -2.015 2.994", "H 1.838 1.487 3.341", "H -1.907 2.066 1.732", "H -1.427 1.493 4.001", "H -1.835 -0.252 2.424", "H 0.500 3.051 -0.290", "H 2.409 1.634 -0.730", "H 2.585 3.480 0.772", "H -0.990 2.031 -1.011", "H -0.005 -1.964 -2.525", "H -1.187 -2.477 -1.685", "H -1.262 -1.022 -0.112", "H -1.444 -2.374 0.676", "H -1.777 -1.042 -3.199", "H -1.908 0.360 -2.575", "H 0.538 -0.194 -1.455", "H 1.952 -0.798 -1.813"], "saddle 1": ["Si -2.800 -1.914 0.482", "Si -1.000 -1.582 1.953", "Si 0.915 -2.630 1.105", "Si -0.913 0.690 2.488", "O 0.127 0.577 0.166", "O 1.556 0.391 0.404", "O 0.016 3.029 -0.550", "O -0.284 -0.543 -2.158", "O 1.918 3.088 -2.468", "O 2.348 0.348 -2.313", "H -2.849 -0.867 -0.570", "H -4.089 -1.865 1.226", "H -2.728 -3.239 -0.197", "H -1.364 -2.373 3.173", "H 2.158 -2.270 1.836", "H 1.115 -2.419 -0.348", "H 0.719 -4.098 1.301", "H -1.554 0.781 3.852", "H 0.427 1.283 2.706", "H -1.802 1.533 1.651", "H 1.927 0.342 -0.508", "H 0.231 3.566 0.226", "H 0.045 2.050 -0.226", "H -0.306 -1.505 -2.047", "H -0.185 -0.169 -1.220", "H 1.485 3.377 -3.285", "H 1.207 3.128 -1.771", "H 1.449 -0.028 -2.454", "H 2.231 1.317 -2.454"], "intermediate 1": ["Si -2.599 -2.579 0.807", "Si -0.695 -1.719 1.878", "Si 1.141 -2.638 0.748", "Si -0.972 0.619 2.024", "O 0.063 0.923 0.399", "O 1.465 0.563 0.560", "O 0.213 3.426 -0.487", "O -0.723 -0.093 -1.972", "O 2.038 3.090 -2.484", "O 2.048 0.344 -2.125", "H -2.578 -2.234 -0.643", "H -3.854 -2.013 1.377", "H -2.698 -4.063 0.904", "H -0.703 -2.331 3.244", "H 1.165 -2.252 -0.686", "H 1.062 -4.130 0.784", "H 2.447 -2.271 1.359", "H -1.925 0.450 3.247", "H 0.046 1.422 2.771", "H -2.009 1.290 1.172", "H 1.751 0.450 -0.383", "H 0.543 3.972 0.243", "H 0.130 2.503 -0.107", "H -1.019 -1.009 -1.860", "H -0.519 0.226 -1.052", "H 1.620 3.381 -3.308", "H 1.369 3.279 -1.775", "H 1.114 0.089 -2.288", "H 2.080 1.305 -2.346"], "saddle 2": ["Si 1.463 1.903 -3.431", "Si 0.018 1.366 -1.660", "Si -0.982 -0.658 -2.281", "Si 1.522 1.775 0.288", "O 0.804 0.157 0.417", "O 1.406 -0.780 1.643", "O -2.507 -2.393 1.318", "O -1.778 0.279 1.539", "O -0.217 0.167 3.778", "O 0.116 -3.027 0.939", "H 0.751 2.123 -4.723", "H 2.256 3.132 -3.150", "H 2.429 0.790 -3.649", "H -1.044 2.422 -1.648", "H -1.626 -0.599 -3.626", "H -2.030 -1.096 -1.320", "H 0.051 -1.729 -2.341", "H 1.502 3.236 -0.189", "H 1.406 2.091 1.752", "H 2.937 1.436 -0.051", "H 0.913 -0.405 2.410", "H -1.571 -2.686 1.168", "H -2.946 -2.522 0.464", "H -0.930 0.260 1.042", "H -2.122 -0.642 1.458", "H -0.903 0.283 3.074", "H 0.029 1.068 4.038", "H 0.432 -3.739 1.514", "H 0.620 -2.214 1.226"], "the products' complex": ["Si 0.701 -2.460 0.453", "Si -0.310 -0.893 1.892", "Si -2.354 -1.771 2.666", "Si -1.922 -0.221 -2.105", "O -0.715 0.548 -1.357", "O -0.523 0.572 1.153", "O 1.222 2.718 1.182", "O 1.778 0.334 -2.153", "O -0.257 3.224 -1.238", "O 3.283 1.409 -0.161", "H 0.925 -3.733 1.191", "H 2.013 -1.983 -0.060", "H -0.173 -2.756 -0.714", "H 0.579 -0.687 3.070", "H -3.048 -0.818 3.575", "H -2.122 -3.038 3.413", "H -3.267 -2.067 1.529", "H -2.871 0.720 -2.779", "H -1.429 -1.152 -3.165", "H -2.738 -1.041 -1.160", "H -0.633 0.561 0.119", "H 0.601 1.962 1.293", "H 2.005 2.309 0.745", "H 0.814 0.374 -1.860", "H 1.973 -0.608 -2.261", "H 0.276 3.217 -0.416", "H -0.484 2.265 -1.357", "H 2.765 1.008 -0.909", "H 3.915 2.007 -0.586"], "saddle 3": ["Si 0.337 -2.909 -0.911", "Si -0.764 -1.839 0.860", "Si -2.813 -0.805 0.388", "Si 0.453 -1.204 2.761", "O 0.086 0.029 -0.053", "O 1.538 0.017 0.103", "O 1.376 2.963 -2.539", "O -0.718 2.262 1.126", "O 1.876 2.789 0.192", "O -0.223 0.770 -2.526", "H 0.189 -2.197 -2.210", "H -0.177 -4.295 -1.118", "H 1.799 -3.044 -0.655", "H -1.398 -3.095 1.492", "H -3.449 -0.318 1.647", "H -2.756 0.348 -0.549", "H -3.752 -1.803 -0.203", "H 1.811 -1.819 2.792", "H 0.620 0.261 2.951", "H -0.246 -1.710 3.981", "H 1.750 0.980 0.180", "H 2.176 2.775 -3.053", "H 0.823 2.139 -2.611", "H -0.712 2.115 2.083", "H -0.458 1.376 0.727", "H 1.734 2.925 -0.775", "H 0.973 2.828 0.580", "H 0.050 0.028 -3.085", "H -0.123 0.433 -1.574"], "intermediate 2": ["Si -2.776 0.079 -1.529", "Si -1.094 1.417 -0.595", "Si 0.552 2.381 -1.955", "Si -1.139 1.972 1.688", "O 0.391 -0.893 -1.289", "O 0.016 -0.118 -0.109", "O -1.205 -1.916 1.521", "O 3.042 -2.412 1.232", "O 2.402 0.240 1.011", "O 0.717 -3.300 0.007", "H -4.086 0.422 -0.897", "H -2.628 -1.400 -1.413", "H -2.941 0.379 -2.983", "H -2.001 2.689 -0.866", "H 0.820 3.776 -1.494", "H 1.877 1.698 -2.019", "H 0.068 2.505 -3.363", "H -0.583 3.346 1.867", "H -0.413 1.090 2.647", "H -2.556 2.030 2.153", "H -0.794 -1.199 0.969", "H -0.923 -1.725 2.427", "H 2.943 0.708 0.358", "H 3.834 -2.592 0.704", "H 1.567 -3.067 0.451", "H 1.499 0.163 0.588", "H 2.887 -1.436 1.141", "H 0.499 -1.802 -0.904", "H 0.026 -3.035 0.652"], "saddle 4": ["Si 0.557 -1.095 -2.754", "Si 1.144 0.465 -1.090", "Si 2.327 2.099 -2.340", "Si -0.964 1.817 -1.157", "O 0.380 0.491 0.506", "O 1.157 -0.170 1.738", "O 0.619 -2.824 1.092", "O -1.707 -1.481 0.626", "O -2.720 -1.047 3.166", "O -0.508 0.430 3.780", "H 1.752 -1.707 -3.413", "H -0.231 -2.236 -2.198", "H -0.282 -0.505 -3.838", "H 2.389 -0.223 -0.546", "H 2.795 3.223 -1.472", "H 1.541 2.737 -3.437", "H 3.562 1.532 -2.965", "H -1.234 2.141 -2.597", "H -0.810 3.149 -0.493", "H -2.258 1.267 -0.651", "H 1.052 -1.131 1.524", "H -0.293 -2.504 0.875", "H 1.010 -3.063 0.238", "H -1.130 -0.694 0.531", "H -2.138 -1.358 1.505", "H -3.500 -0.471 3.160", "H -1.969 -0.461 3.441", "H -0.652 1.388 3.745", "H 0.108 0.232 3.024"]}, "run_times": ["search by a learned potential (OrbMol-v2) plus a model of solvation (29 atoms): 835 s on 32 vCPUs (AMD EPYC).", "convergence of saddles, with the descents to their ends, by B3LYP-D4 in C-PCM water, in PySCF, 4 runs (29 atoms): 826 to 1,068 s each on 8 vCPUs (AMD EPYC).", "relaxation of the lowest candidates by B3LYP-D4 in C-PCM water, in PySCF, 4 runs (29 atoms): 423 to 519 s each on 8 vCPUs (AMD EPYC).", "vibrations by B3LYP-D4 in C-PCM water, in PySCF, 8 runs (29 atoms): 579 to 941 s each on 32 vCPUs (AMD EPYC, Intel Xeon).", "search by a learned potential (OrbMol-v2) plus a model of solvation, 3 runs (14 to 15 atoms): 27 to 593 s each on 16 vCPUs (AMD EPYC).", "relaxation of the lowest candidates by B3LYP-D4 in C-PCM water, in PySCF, 5 runs (3 to 15 atoms): 17 to 197 s each on 4 vCPUs (AMD EPYC).", "vibrations by B3LYP-D4 in C-PCM water, in PySCF, 2 runs (14 to 15 atoms): 98 to 179 s each on 16 vCPUs (AMD EPYC, Intel Xeon).", "vibrations by B3LYP-D4 in C-PCM water, in PySCF, 3 runs (3 to 15 atoms): 7 to 266 s each on 4 vCPUs (AMD EPYC).", "search by a learned potential (OrbMol-v2) plus a model of solvation, 2 runs (3 to 4 atoms): 10 to 60 s each on 4 vCPUs (AMD EPYC).", "def2-TZVPD single points in PySCF, in four functionals in SMD water, and in ωB97M-V also in C-PCM and a vacuum, 13 runs (3 to 29 atoms): 18 to 1,505 s each on 4 vCPUs (AMD EPYC, Intel Xeon)."]}